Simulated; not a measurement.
{"material": "amorphous SiO₂/largely crystalline HfO₂ with an oxide layer of 75% Sr and 25% La", "family": "dipole layers between amorphous silica and largely crystalline hafnia", "design": {"dopant": "La", "codopant": "Sr", "share": 75}, "added_cations_1e14_per_cm2": {"La": 1.81, "Sr": 5.44}, "method": "Learned potentials made this structure. NEP89 quenched the two films, and PET-MAD relaxed them, and then, with every mass set to 25 u, melted the middle of the stack at 5000 K, held it at 3200 K for 4.5 ps, cooled it to 1400 K in 9 ps and then to 100 K, and relaxed it. r²SCAN at 500 eV (PAW, Γ point, dipole correction) then relaxed it for up to 12 steps, towards 0.12 eV/Å. Atoms tagged 0 stayed where the potentials put them, and those tagged 2 moved as one body. The undoped stacks' and crystalline oxides' values were calculated beforehand in the DFT code, with the same PAW files. A threshold shift is the vacuum step of a blank, which is the same stack with a layer of HfO₂, less this stack's.", "check_against_measurements": "This method missed its check: for six elements, differences between mean shifts were 0.32 V off, where 0.25 was allowed and predicting no change gives 0.44. That supports a large change's direction, and not its size. The other quantities are unchecked. Measured with Sr alone, in other stacks: the most negative of five caps of unknown dose (Kirsch et al., Applied Physics Letters, 2008), whose shifts were 0.25 to 0.6 V in size (Sivasubramani et al., VLSI Symposium 2007).", "limits": "There is no silicon channel, gate metal or fixed charge, and the layer was put at the interface by hand. The potentials have no explicit long-range electrostatics. PET-MAD's energies favour large dipoles more than r²SCAN's do, so it probably exaggerates differences between layers. The slab's free faces can set its gap. The melt's height is fixed by an assumed volume for each oxide, which the added thickness mostly repeats.", "note": "This is one small glass. Its step scatters from glass to glass by 0.6 to 1.2 V, depending on the layer, so only the mean of many is a prediction. A state's shares are as the DFT code divides it among the atoms, and another division would give other shares.", "zero_of_the_shifts": "The blank only adds HfO₂ to HfO₂, which should shift nothing, yet its vacuum step lies 0.26 ± 0.05 V from that of the stack with no layer, for an unknown cause. So the zero of these shifts is unsure by about that much, and those from the blank were mostly more negative than the measured ones.", "threshold_shift_of_all_cells_V": {"mean": -1.017, "standard_error": 0.077, "cells": 128, "mean_from_the_stack_with_no_layer": -0.752}, "r2SCAN": {"vacuum_step_hafnia_less_silica_eV": 0.311, "slab_gap_eV": 3.105, "highest_filled_state_shares": {"Si": 0.0, "O": 0.94, "Hf": 0.06, "Sr": 0.0, "La": 0.0}, "lowest_empty_state_shares": {"Si": 0.3, "O": 0.6, "Hf": 0.0, "Sr": 0.1, "La": 0.0}, "threshold_shift_V": -1.471, "largest_force_left_eV_per_angstrom": 0.165, "dopants": {"La": {"effective_coordination_number": 5.5, "oxygen_bond_angstrom": 2.422, "share_of_its_oxygens_on_Si": 0.08, "share_of_its_oxygens_on_Hf": 0.92}, "Sr": {"effective_coordination_number": 5.24, "oxygen_bond_angstrom": 2.536, "share_of_its_oxygens_on_Si": 0.59, "share_of_its_oxygens_on_Hf": 0.56}}, "Si_O_Si_bridges": 42, "oxygens_on_one_Si": 12, "O_O_bonds": 0}, "structure_from_the_learned_potentials": {"cell_angstrom": [10.5, 10.5, 30.0], "elements": "Si Si O O Si O Si O Si Si O O O O O O Si O O Si O O Si O O O O O Si O O O O Si O O Si Si O O Si O Si Si O O Si Si O O O O O O Si O O O O O O O Si O O Si O Si Si O O Si O O O O O O Hf O Hf O O O Hf O O O O O O O Hf O O Hf O O O Hf O Hf Hf Hf Hf O Hf O Hf Hf O Hf O O O O O Hf O O Hf Hf O O Hf Hf O O O O O O O O O Hf Hf O O O Hf O Hf Hf Sr O O La O O Sr O O Sr Sr La Sr Sr O O O", "tags": "01010000111000011101111001001111111001100001110001010110001110011110111022211112211121111122122211112122122121122121211221212111121112221121111211111111111111111", "positions_angstrom": [[4.026, 0.804, 6.329], [9.029, 4.162, 10.725], [7.85, 9.579, 5.483], [6.233, 5.632, 10.362], [6.425, 9.243, 6.24], [7.815, 1.216, 8.696], [9.622, 6.257, 6.158], [5.628, 2.714, 8.976], [3.132, 6.131, 9.763], [4.092, 0.685, 14.795], [1.482, 6.647, 13.83], [0.784, 2.546, 5.638], [5.471, 4.987, 5.689], [0.204, 5.222, 5.457], [9.85, 6.064, 7.777], [4.297, 6.672, 8.793], [7.066, 2.367, 9.596], [1.948, 9.971, 9.773], [6.724, 6.075, 7.75], [5.885, 6.555, 9.059], [10.4, 4.658, 10.045], [1.745, 2.126, 12.926], [1.693, 5.658, 15.091], [9.876, 7.841, 5.811], [8.093, 5.905, 5.648], [5.977, 9.966, 11.394], [2.8, 4.302, 5.577], [1.184, 4.244, 7.65], [6.926, 6.049, 11.793], [8.056, 3.671, 9.532], [1.668, 6.253, 9.103], [2.665, 2.231, 9.061], [7.29, 2.931, 13.686], [3.988, 3.29, 9.11], [3.546, 4.55, 10.23], [3.598, 0.368, 7.862], [8.024, 10.09, 8.606], [1.782, 2.527, 14.45], [6.051, 5.583, 13.009], [4.524, 2.376, 6.173], [1.084, 0.961, 5.941], [5.212, 10.276, 5.856], [9.383, 9.387, 6.052], [6.909, 8.819, 10.823], [0.563, 0.837, 18.034], [2.969, 7.355, 10.884], [1.238, 4.073, 6.038], [2.177, 0.593, 8.651], [4.113, 4.438, 7.83], [4.284, 1.654, 11.062], [6.049, 7.687, 5.842], [3.439, 2.237, 14.869], [2.629, 0.649, 5.46], [8.219, 9.504, 10.113], [8.01, 2.123, 12.508], [6.734, 9.429, 7.842], [9.28, 9.691, 7.658], [1.032, 0.646, 7.529], [9.307, 2.94, 11.754], [2.89, 10.09, 14.806], [0.945, 8.89, 11.815], [10.432, 10.447, 5.359], [4.257, 4.004, 6.272], [6.974, 2.055, 11.202], [8.455, 5.391, 11.647], [2.304, 8.88, 11.017], [7.358, 7.672, 11.898], [0.467, 5.274, 8.67], [4.633, 0.314, 11.793], [6.168, 8.01, 9.672], [3.491, 9.625, 11.841], [6.55, 6.152, 6.155], [5.549, 9.751, 23.829], [8.015, 8.332, 22.486], [2.999, 9.874, 23.942], [10.142, 9.444, 15.673], [6.697, 3.416, 18.262], [7.903, 10.492, 20.393], [10.425, 2.829, 17.704], [0.022, 9.902, 23.985], [9.851, 1.328, 23.632], [5.817, 6.303, 18.635], [0.301, 8.166, 21.998], [4.889, 0.669, 13.369], [9.618, 4.665, 23.499], [1.33, 9.821, 20.152], [2.994, 6.357, 18.204], [8.357, 6.501, 17.32], [5.32, 1.003, 18.719], [9.358, 2.346, 19.527], [3.11, 6.532, 23.87], [8.039, 4.48, 22.315], [9.633, 10.396, 19.296], [0.614, 2.991, 23.778], [8.484, 6.358, 23.96], [6.77, 9.936, 22.259], [9.127, 3.171, 16.301], [8.676, 0.748, 12.957], [7.779, 5.926, 20.304], [4.567, 6.4, 16.95], [5.579, 1.276, 22.023], [5.872, 4.579, 19.731], [4.254, 8.214, 23.38], [1.944, 2.987, 22.253], [7.587, 7.433, 18.81], [2.767, 8.241, 21.966], [1.655, 9.938, 22.336], [7.139, 3.11, 20.672], [4.306, 1.028, 23.633], [7.151, 1.634, 19.236], [1.55, 6.429, 20.225], [9.676, 8.007, 23.537], [0.424, 6.417, 23.841], [5.598, 8.248, 21.741], [2.844, 4.779, 22.025], [8.4, 0.716, 17.892], [5.832, 1.718, 24.641], [1.394, 10.334, 16.348], [1.338, 8.546, 17.421], [8.701, 2.937, 24.341], [6.98, 6.306, 22.442], [2.079, 4.692, 19.103], [8.09, 0.848, 22.911], [0.293, 1.127, 21.947], [4.373, 4.915, 23.534], [9.058, 4.165, 20.371], [10.377, 4.583, 18.869], [3.27, 5.845, 15.449], [5.439, 5.08, 21.75], [3.53, 2.992, 23.703], [9.402, 8.523, 18.654], [4.069, 3.995, 19.198], [1.806, 2.992, 20.258], [5.602, 6.744, 23.816], [2.784, 1.123, 22.111], [1.737, 6.442, 22.272], [4.965, 9.793, 17.507], [3.116, 0.479, 17.263], [6.062, 4.27, 24.32], [0.706, 6.042, 16.315], [9.946, 7.578, 16.521], [4.697, 8.2, 16.178], [2.148, 8.089, 19.175], [6.891, 2.785, 23.401], [0.308, 0.789, 11.813], [9.002, 6.899, 14.875], [0.059, 4.596, 21.73], [7.826, 4.909, 15.448], [1.877, 3.417, 17.567], [3.82, 9.07, 19.022], [3.62, 7.815, 13.918], [6.638, 8.957, 18.071], [5.328, 0.598, 15.848], [9.967, 7.324, 12.813], [8.411, 0.866, 15.458], [2.877, 1.092, 19.452], [4.587, 2.895, 17.014], [4.799, 3.368, 12.764], [5.674, 4.975, 16.118], [0.849, 1.63, 15.446], [1.486, 4.095, 14.664]]}, "structure_after_r2SCAN": {"cell_angstrom": [10.5, 10.5, 30.0], "elements": "Si Si O O Si O Si O Si Si O O O O O O Si O O Si O O Si O O O O O Si O O O O Si O O Si Si O O Si O Si Si O O Si Si O O O O O O Si O O O O O O O Si O O Si O Si Si O O Si O O O O O O Hf O Hf O O O Hf O O O O O O O Hf O O Hf O O O Hf O Hf Hf Hf Hf O Hf O Hf Hf O Hf O O O O O Hf O O Hf Hf O O Hf Hf O O O O O O O O O Hf Hf O O O Hf O Hf Hf Sr O O La O O Sr O O Sr Sr La Sr Sr O O O", "tags": "01010000111000011101111001001111111001100001110001010110001110011110111022211112211121111122122211112122122121122121211221212111121112221121111211111111111111111", "positions_angstrom": [[4.026, 0.804, 6.329], [9.011, 4.154, 10.771], [7.85, 9.579, 5.483], [6.228, 5.605, 10.344], [6.425, 9.243, 6.24], [7.815, 1.216, 8.696], [9.622, 6.257, 6.158], [5.628, 2.714, 8.976], [3.131, 6.122, 9.757], [4.264, 0.02, 14.801], [1.587, 5.97, 13.719], [0.784, 2.546, 5.638], [5.471, 4.987, 5.689], [0.204, 5.222, 5.457], [9.85, 6.064, 7.777], [4.297, 6.679, 8.788], [7.064, 2.354, 9.624], [1.91, 9.948, 9.75], [6.724, 6.075, 7.75], [5.883, 6.534, 9.059], [10.358, 4.695, 10.05], [1.605, 1.223, 13.108], [1.842, 4.97, 14.968], [9.876, 7.841, 5.811], [8.093, 5.905, 5.648], [5.953, 10.001, 11.171], [2.8, 4.302, 5.577], [1.184, 4.244, 7.65], [6.861, 6.045, 11.799], [8.054, 3.655, 9.565], [1.67, 6.259, 9.078], [2.712, 2.2, 9.123], [7.343, 2.887, 13.679], [3.999, 3.316, 9.136], [3.518, 4.555, 10.199], [3.598, 0.368, 7.862], [8.024, 10.09, 8.606], [1.863, 1.777, 14.547], [5.83, 5.681, 12.94], [4.524, 2.376, 6.173], [1.084, 0.961, 5.941], [5.212, 10.276, 5.856], [9.383, 9.387, 6.052], [6.92, 8.81, 10.798], [0.881, 0.004, 18.125], [2.989, 7.308, 10.903], [1.238, 4.073, 6.038], [2.177, 0.593, 8.651], [4.113, 4.438, 7.83], [4.341, 1.747, 11.45], [6.049, 7.687, 5.842], [3.518, 1.524, 14.938], [2.629, 0.649, 5.46], [8.257, 9.489, 10.102], [8.052, 2.053, 12.518], [6.734, 9.429, 7.842], [9.28, 9.691, 7.658], [1.032, 0.646, 7.529], [9.339, 2.907, 11.769], [3.098, 9.383, 14.805], [0.917, 8.733, 11.771], [10.432, 10.447, 5.359], [4.257, 4.004, 6.272], [7.056, 1.958, 11.195], [8.375, 5.338, 11.722], [2.302, 8.838, 11.024], [7.314, 7.669, 11.906], [0.467, 5.274, 8.67], [4.665, 0.266, 11.855], [6.243, 7.972, 9.631], [3.498, 9.609, 11.755], [6.55, 6.152, 6.155], [5.833, 8.858, 23.85], [8.299, 7.438, 22.507], [3.283, 8.981, 23.963], [10.434, 8.666, 15.573], [6.943, 2.61, 18.185], [8.132, 9.654, 20.38], [10.736, 1.982, 17.726], [0.306, 9.009, 24.006], [10.135, 0.435, 23.653], [6.096, 5.48, 18.488], [0.579, 7.262, 22.017], [5.092, 0.155, 13.425], [9.902, 3.772, 23.52], [1.631, 8.924, 20.178], [3.196, 5.5, 18.108], [8.723, 5.688, 17.525], [5.596, 0.157, 18.715], [9.646, 1.494, 19.587], [3.394, 5.639, 23.89], [8.323, 3.587, 22.336], [9.94, 9.631, 19.392], [0.898, 2.098, 23.799], [8.768, 5.464, 23.981], [7.054, 9.043, 22.28], [9.381, 2.413, 16.382], [8.682, 0.66, 12.974], [7.993, 5.098, 20.326], [4.734, 5.584, 16.848], [5.862, 0.382, 22.044], [6.173, 3.788, 19.693], [4.538, 7.321, 23.401], [2.228, 2.094, 22.274], [7.815, 6.686, 18.882], [3.051, 7.348, 21.987], [1.939, 9.044, 22.356], [7.405, 2.301, 20.598], [4.59, 0.135, 23.654], [7.427, 0.808, 19.195], [1.877, 5.58, 20.234], [9.96, 7.114, 23.558], [0.708, 5.524, 23.862], [5.874, 7.364, 21.739], [3.128, 3.886, 22.046], [8.738, -0.065, 17.892], [6.115, 0.825, 24.662], [1.654, 9.555, 16.398], [1.573, 7.768, 17.433], [8.985, 2.044, 24.362], [7.264, 5.413, 22.463], [2.37, 3.838, 19.15], [8.374, -0.046, 22.932], [0.553, 0.216, 21.943], [4.657, 4.022, 23.555], [9.336, 3.324, 20.384], [10.671, 3.728, 18.91], [3.448, 5.158, 15.241], [5.726, 4.191, 21.755], [3.814, 2.099, 23.724], [9.641, 7.779, 18.701], [4.355, 3.208, 19.239], [2.111, 2.101, 20.271], [5.886, 5.851, 23.837], [3.068, 0.23, 22.132], [2.021, 5.548, 22.292], [5.221, 8.964, 17.452], [3.373, -0.351, 17.296], [6.346, 3.377, 24.341], [0.913, 5.349, 16.237], [10.172, 6.857, 16.61], [4.898, 7.4, 16.131], [2.426, 7.232, 19.159], [7.175, 1.892, 23.422], [0.129, 0.571, 11.574], [9.105, 6.23, 15.032], [0.351, 3.725, 21.749], [8.068, 4.181, 15.747], [2.168, 2.636, 17.569], [4.101, 8.197, 18.971], [3.827, 7.175, 13.786], [6.924, 8.145, 17.964], [5.497, -0.134, 15.859], [10.109, 7.149, 13.113], [8.795, 0.167, 15.438], [3.201, 0.185, 19.524], [4.772, 2.051, 17.086], [4.909, 3.375, 13.431], [5.73, 4.093, 15.959], [1.012, 0.932, 15.677], [1.647, 3.379, 14.619]]}, "run_times": ["melt and quench of 2 cells with the learned potential PET-MAD, 64 runs (161 atoms): 2,054 to 5,359 s each on 4 vCPUs (AMD EPYC, Intel Xeon).", "r²SCAN relaxation, 128 runs (161 atoms): 134 to 1,491 s each on 16 vCPUs (AMD EPYC, Intel Xeon).", "HSE06 single point, 4 runs (161 atoms): 350 to 534 s each on 16 vCPUs (AMD EPYC)."]}